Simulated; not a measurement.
{"formula": "Hf8C2N3", "space_group": "C2/m", "property": "relaxed structure and formation energy", "method": {"name": "r²SCAN", "program": "dft", "known_error": "On compounds other than oxides and halides in our tests, it missed measured formation enthalpies by 0.06 eV per atom and volumes by 1.6% on average. Its competing phases and elements may have used any of our builds. Put on one zero, their energies agreed within 0.13 meV per atom in nine of ten, but about one magnetic run in fifty ended in another state."}, "notes": ["A learned potential took the relaxation's first steps, and DFT finished it. No distortion of lower symmetry was looked for, except any that an order of spins or orbitals brings, so the crystal may be unstable against one.", "The values with spin–orbit coupling rest on a further run, with no atom moved. All the others leave it out.", "The hull is built from a list of measured and predicted phases of these elements, in the same method. Most of those were relaxed by a learned potential and then loosely by DFT, which in a few left the potential's cell as it was.", "In our tests the cohesive energies of 22 transition metals missed by 0.4 eV per atom on average, and a compound carries its elements' errors in proportion.", "The states at the Fermi level are averaged over about 0.1 eV.", "A label such as Hf1 counts that element's sites, in the structure's order.", "The formation energy is relative to hcp Hf, graphite and N₂ molecules.", "Our list of phases has no other structure of this formula, so none was compared."], "values": {"formation_energy_eV_per_atom": -1.207, "energy_above_hull_meV_per_atom": 90, "cohesive_energy_eV_per_atom": 7.4, "band_gap_eV": 0.0, "states_at_fermi_level_per_eV_per_atom": 0.37, "unenhanced_sommerfeld_coefficient_mJ_per_K2_per_mol_of_atoms": 0.88, "density_g_per_cm3": 13.1, "volume_Å3_per_atom": 14.57, "magnetic_order": "none", "formation_energy_with_spin_orbit_eV_per_atom": -1.209, "band_gap_with_spin_orbit_eV": 0.0, "states_at_fermi_level_with_spin_orbit_per_eV_per_atom": 0.38, "dimensions_of_bonding": 3, "is_polar": false, "nearest_neighbours_Å": {"Hf–N": 2.2, "Hf–C": 2.24}, "neighbours": {"Hf1": "3 N (1 at 2.20 and 2 at 2.24 Å), 1 C at 2.32 Å and 12 Hf at 3.13 to 3.37 Å", "Hf2": "1 C at 2.24 Å, 2 N at 2.24 Å and 12 Hf at 3.09 to 3.37 Å", "Hf3": "2 C at 2.24 and 2.29 Å, 2 N at 2.27 and 2.33 Å and 12 Hf at 3.14 to 3.29 Å", "C": "6 Hf (3 at 2.24, 2 at 2.29 and 1 at 2.32 Å)", "N1": "6 Hf (2 at 2.20 and 4 at 2.27 Å)", "N2": "6 Hf (4 at 2.24 and 2 at 2.33 Å)"}, "lowest_mixture_of_other_formulas": [{"formula": "Hf3N", "space_group": "P6_322", "share_of_atoms": 0.462, "formation_energy_eV_per_atom": -1.051, "structure_is_from": "Alexandria"}, {"formula": "Hf2CN", "space_group": "I4_1/amd", "share_of_atoms": 0.308, "formation_energy_eV_per_atom": -1.568, "structure_is_from": "our own calculations"}, {"formula": "Hf3C2N", "space_group": "Immm", "share_of_atoms": 0.231, "formation_energy_eV_per_atom": -1.428, "structure_is_from": "Alexandria"}], "energy_above_that_mixture_meV_per_atom": 90}, "structure": {"cell": {"a": 10.569, "b": 6.463, "c": 5.547, "beta": 91.19}, "sites": [["Hf", "4i", 0.1171, 0, 0.6769], ["Hf", "4i", 0.3788, 0, 0.3396], ["Hf", "8j", 0.129, 0.2452, 0.1654], ["C", "4i", 0.2583, 0, 0.002], ["N", "2a", 0, 0, 0], ["N", "4h", 0, 0.248, 0.5]], "relaxed_in": "r²SCAN", "before_relaxation": {"source": "a calculated one from the Alexandria database", "space_group": "C2/m", "cell": {"a": 10.595, "b": 6.49, "c": 5.559, "beta": 91.23}, "sites": [["Hf", "4i", 0.1167, 0, 0.6766], ["Hf", "4i", 0.3783, 0, 0.3377], ["Hf", "8j", 0.129, 0.2443, 0.1665], ["C", "4i", 0.2586, 0, 0], ["N", "2a", 0, 0, 0], ["N", "4h", 0, 0.249, 0.5]]}}, "notes_on_the_results": {"notes": ["Through its 1 C and 3 N, Hf1 shares edges with 5 Hf, and corners with 10 Hf (Hf–N/C–Hf 91 to 180°). Through its 1 C and 2 N, Hf2 shares an edge with 1 Hf, and corners with 13 Hf (Hf–N/C–Hf 89 to 177°). Through its 2 C and 2 N, Hf3 shares edges with 4 Hf, and corners with 12 Hf (Hf–N/C–Hf 89 to 180°).", "No lower state came from starting with parallel spins."]}, "run_times": {"relaxation_and_ground_state": ["The learned potential PET-MAD, first guess at the structure, which DFT may not use (13 atoms): 15 s on 4 vCPUs (AMD EPYC).", "r²SCAN single point, 3 runs (13 atoms): from 13 s (192 k-points, light settings) to 70 s (192 k-points, spin-polarised, light settings) on 4 vCPUs (Intel Xeon), summing to 1.9 min.", "r²SCAN single point, 2 runs (13 atoms): 17 s (192 k-points, spin-polarised, light settings) and 20 s (504 k-points) on 16 vCPUs (AMD EPYC).", "r²SCAN relaxation (13 atoms, 192 k-points, 7 steps): 23 s on 16 vCPUs (AMD EPYC).", "r²SCAN single point with band energies (13 atoms, 240 k-points, bands at 331 k-points): 24 s on 16 vCPUs (AMD EPYC).", "r²SCAN single point with density of states (13 atoms, 135 k-points, 1,080-point k-mesh for the density of states): 45 s on 4 vCPUs (AMD EPYC).", "r²SCAN+SOC single point with density of states (13 atoms, 135 k-points, 1,080-point k-mesh for the density of states): 76 s on 16 vCPUs (Intel Xeon).", "Together these used 54 vCPU-minutes."]}}